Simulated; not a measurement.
{"formula": "Ba2EuTaO6", "space_group": "R-3", "property": "surface energy and band edges", "of": {"face": "(1 1 -2 0)", "termination": "half a plane of O, with O at 0.23 Å beneath it as cut"}, "method": {"name": "r²SCAN on a slab, with HSE06 for the band edges that are marked so", "program": "dft", "known_error": "Magnets with a gap are untested, and on ten faces of other crystals ionisation energies were on average 0.8 eV too low in r²SCAN and 0.4 eV off in HSE06, and up to 1.7 and 1.1 too low."}, "notes": ["The slab was started in the crystal's magnetic order, and no other was tried at the face.", "Its f electrons can settle in other orbitals than the crystal's, which isn't checked directly. In our tests that moved a metal's surface energy by about 0.1 J/m², and made an oxide's far too high.", "The band edges are the crystal's own, and leave out the face's states in the gap.", "The moments are sizes, for each element's outermost atoms, however deep those lie. Each is within a sphere whose radius is about 0.4 of its atom's shortest bond, so a change in that bond at the face changes the value by that alone.", "The cut leaves half of one plane on each side, and a face that ends in a whole plane can have very different values.", "The cut breaks 23.5 Ba–O (2.77 to 3.29 Å), 3.9 Eu–O (2.29 Å) and 3.9 Ta–O (2.00 Å) bonds per nm², for the two new faces together.", "The slab's atoms weren't shaken in DFT, so any distortion that orders the orbitals at the face may have been missed. In our tests with a U on six faces whose ions have a choice of orbitals, shaking lowered two surface energies, by 12 and 23%.", "The slab is bare and stoichiometric. A learned potential (PET-OMat) chose its cut and starting positions, from which r²SCAN relaxed it, with its middle held. A reconstruction may have been missed.", "The values leave out spin–orbit coupling.", "The remaining notes are on the crystal's structure and ground state.", "r²SCAN puts Eu's filled 4f levels too high, which narrows the gap of a compound of divalent Eu or closes it, and its volume can be 5% too small. It also binds trivalent Eu too weakly, by about 0.6 eV for each Eu atom beyond its usual error, in our test against measurement.", "Beside the open 4f shell of trivalent Ce, Eu or Yb, the gap in r²SCAN usually opens at the 4f levels, and was 4 to 8 times too narrow in our tests on five oxides.", "r²SCAN can choose the wrong magnetic order, or give one to a crystal that really has none."], "caution": "Some of these results are doubtful; see the notes after them.", "values": {"surface_energy_J_per_m2": 1.08, "ionisation_energy_eV": 5.42, "electron_affinity_eV": 4.85, "ionisation_energy_hse06_eV": 6.88, "electron_affinity_hse06_eV": 3.2, "gap_at_face_eV": 0.14, "filled_surface_states_above_valence_top_eV": 0.43, "tensile_surface_stress_averaged_over_directions_N_per_m": -0.2, "outer_atoms_move_out_from_slab_middle_A": {"O": -0.42}, "moment_within_spheres_of_topmost_atoms_μB": {"Eu": 5.89}, "their_moment_within_spheres_in_the_crystal_μB": {"Eu": 5.92}}, "structure": {"cell": {"a": 6.053, "c": 14.617}, "sites": [["Ba", "6c", 0, 0, 0.2511], ["Eu", "3a", 0, 0, 0], ["Ta", "3b", 0, 0, 0.5], ["O", "18f", 0.0257, 0.4693, 0.2453]], "relaxed_in": "r²SCAN", "starting_structure": "a calculated one from the Materials Project", "slab": {"atoms": 120, "thickness_A": 18.2, "surface_cell": {"a": 10.35, "b": 10.48, "gamma": 70.3}}}, "ground_state": {"method": "r²SCAN", "program": "dft", "energy_above_hull_meV_per_atom": 0, "magnetic_order": "ferromagnetic", "kind_of_order_is_decided_in_this_method": false}, "notes_on_the_results": {"notes": ["The surface stress isn't converged with thickness: a thinner slab gives -0.5 N/m.", "The remaining notes are on the crystal's structure and ground state.", "The crystal's relaxation began in space group I4/m with 10 atoms in the primitive cell, and didn't keep that symmetry.", "Its Eu has a moment of about 6 μB, which marks it as trivalent, or nearly so. The real trivalent ion has no moment in its ground state, since its orbital moment, which is left out here, cancels its spin. r²SCAN also puts its one empty majority-spin 4f level at or just above the Fermi level, which closes any real gap or makes it far too narrow."]}, "run_times": {"this_property": ["The learned potential PET-OMat, first guess at the structure, which DFT may not use (20 atoms): 9 s on 4 vCPUs (Intel Xeon).", "The learned potential PET-OMat, screening and relaxations of candidate slabs, 5 runs: from 71 s (at most 96 atoms, 1 face) to 4.3 min (at most 96 atoms, 11 faces) on 16 vCPUs, summing to 12 min.", "r²SCAN single point, 14 runs (spin-polarised): from 19 s (20 atoms, 120 k-points) to 42 min (120 atoms, 54 k-points, cell with vacuum) on 16 vCPUs, summing to 85 min.", "r²SCAN relaxation in a fixed cell, 8 runs (spin-polarised, cell with vacuum): from 3.0 min (80 atoms, 9 k-points, 6 steps) to 15 min (120 atoms, 24 k-points, 6 steps) on 16 vCPUs, summing to 56 min.", "r²SCAN single point with band energies, 4 runs (spin-polarised): from 8 s (10 atoms, 5×5×5 k-mesh, bands at 1 k-point) to 21 min (120 atoms, 54 k-points, bands at 17 k-points, cell with vacuum) on 16 vCPUs (AMD EPYC), summing to 43 min.", "r²SCAN single point with band energies (10 atoms, 60 k-points, bands at 1 k-point, spin-polarised): 18 s on 4 vCPUs (AMD EPYC).", "HSE06 single point with band energies (10 atoms, 60 k-points, bands at 9 k-points, spin-polarised): 52 s on 16 vCPUs (AMD EPYC).", "HSE06 single point, 2 runs (8 k-points, spin-polarised, cell with vacuum): 9.4 min (60 atoms) and 12 min (80 atoms) on 32 vCPUs.", "HSE06 single point (80 atoms, 4 k-points, spin-polarised, cell with vacuum): 11 min on 16 vCPUs (AMD EPYC).", "Together these used 67 vCPU-hours.", "These runs were for 3 cuts of its faces together."]}}